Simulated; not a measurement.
{"formula": "YNb2Ru5B2", "space_group": "Cmmm", "property": "relaxed structure and formation energy", "method": {"name": "r²SCAN", "program": "dft", "known_error": "On alloys and other crystals with few anions or none in our tests, it missed measured formation enthalpies by 0.05 eV per atom and volumes by 1.5% on average. Its competing phases and elements may have used any of our builds. Put on one zero, their energies agreed within 0.13 meV per atom in nine of ten, but about one magnetic run in fifty ended in another state."}, "notes": ["A learned potential took the relaxation's first steps, and DFT finished it. No distortion of lower symmetry was looked for, except any that an order of spins or orbitals brings, so the crystal may be unstable against one.", "The hull is built from a list of measured and predicted phases of these elements, in the same method. Most of those were relaxed by a learned potential and then loosely by DFT, which in a few left the potential's cell as it was.", "In our tests the cohesive energies of 22 transition metals missed by 0.4 eV per atom on average, and a compound carries its elements' errors in proportion.", "The states at the Fermi level are averaged over about 0.1 eV.", "A label such as Nb1 counts that element's sites, in the structure's order.", "Our list of phases has no other structure of this formula, so none was compared."], "values": {"formation_energy_eV_per_atom": -0.533, "energy_above_hull_meV_per_atom": 0, "cohesive_energy_eV_per_atom": 6.62, "band_gap_eV": 0.0, "states_at_fermi_level_per_eV_per_atom": 0.36, "unenhanced_sommerfeld_coefficient_mJ_per_K2_per_mol_of_atoms": 0.85, "density_g_per_cm3": 9.59, "volume_Å3_per_atom": 13.88, "magnetic_order": "none", "dimensions_of_bonding": 3, "is_polar": false, "nearest_neighbours_Å": {"Ru–B": 2.21, "Nb–Ru": 2.67, "Nb–B": 2.72, "Y–B": 2.75}, "neighbours": {"Y": "3 B (1 at 2.75 and 2 at 2.88 Å), 10 Ru (2 at 2.83, 4 at 2.99 and 4 at 3.07 Å), 2 Y at 3.07 Å and 2 Nb at 3.49 Å", "Nb1": "8 Ru at 2.67 Å, 4 Nb (2 at 3.07 and 2 at 3.53 Å) and 2 Y at 3.49 Å", "Nb2": "3 B (1 at 2.72 and 2 at 2.85 Å), 10 Ru (4 at 2.79, 2 at 2.80 and 4 at 2.88 Å) and 4 Nb (2 at 3.07 and 2 at 3.53 Å)", "Ru1": "4 B at 2.24 Å, 6 Ru (4 at 2.70 and 2 at 3.07 Å) and 4 Nb at 2.80 Å", "Ru2": "4 B at 2.23 Å, 6 Ru (4 at 2.82 and 2 at 3.07 Å) and 4 Y at 2.83 Å", "Ru3 and Ru4": "2 B at 2.21 to 2.23 Å (87 to 88° apart), 4 Nb at 2.67 to 2.88 Å, 5 Ru at 2.70 to 3.07 Å and 2 Y at 2.99 to 3.07 Å", "B1": "6 Ru at 2.23 Å, 1 Nb at 2.72 Å and 2 Y at 2.88 Å", "B2": "6 Ru (4 at 2.21 and 2 at 2.24 Å), 1 Y at 2.75 Å and 2 Nb at 2.85 Å"}, "lowest_mixture_of_other_formulas": [{"formula": "Y3Nb3Ru10B4", "space_group": "Amm2", "share_of_atoms": 0.667, "formation_energy_eV_per_atom": -0.524, "structure_is_by_analogy": true}, {"formula": "Nb3Ru5B2", "space_group": "P4/mbm", "share_of_atoms": 0.333, "formation_energy_eV_per_atom": -0.517, "structure_is_from": "the Materials Project"}], "energy_above_that_mixture_meV_per_atom": -12}, "structure": {"cell": {"a": 13.365, "b": 13.52, "c": 3.072}, "sites": [["Y", "4i", 0, 0.1759, 0], ["Nb", "4e", 0.25, 0.25, 0], ["Nb", "4g", 0.3251, 0, 0], ["Ru", "2c", 0.5, 0, 0.5], ["Ru", "2d", 0, 0, 0.5], ["Ru", "8q", 0.1088, 0.3317, 0.5], ["Ru", "8q", 0.1843, 0.1016, 0.5], ["B", "4g", 0.1214, 0, 0], ["B", "4i", 0, 0.3794, 0]], "relaxed_in": "r²SCAN", "before_relaxation": {"source": "a guess, made by putting other elements into another crystal's structure, and relaxing or resizing it with learned potentials", "space_group": "Cmmm", "cell": {"a": 13.432, "b": 13.521, "c": 3.067}, "sites": [["Y", "4i", 0, 0.1755, 0], ["Nb", "4e", 0.25, 0.25, 0], ["Nb", "4g", 0.3249, 0, 0], ["Ru", "2c", 0.5, 0, 0.5], ["Ru", "2d", 0, 0, 0.5], ["Ru", "8q", 0.1083, 0.3316, 0.5], ["Ru", "8q", 0.1837, 0.1026, 0.5], ["B", "4g", 0.1239, 0, 0], ["B", "4i", 0, 0.3808, 0]]}}, "notes_on_the_results": {"notes": ["The formation energy is relative to hcp Y (ferromagnetic in r²SCAN, unlike the real metal; the moments lower that metal by about 40 meV per Y atom), bcc Nb, hcp Ru and α-rhombohedral B.", "The relaxed crystal is itself among the listed phases, one built by analogy with a form of ScNb₂Ru₅B₂.", "No lower state came from starting with parallel or opposed spins."]}, "run_times": {"relaxation_and_ground_state": ["The learned potential PET-MAD, first guess at the structure, which DFT may not use (20 atoms): 17 s on 4 vCPUs (AMD EPYC).", "r²SCAN single point, 4 runs (20 atoms): from 18 s (112 k-points, light settings) to 35 s (32 k-points, spin-polarised) on 4 vCPUs (AMD EPYC), summing to 1.7 min.", "r²SCAN single point, 9 runs: from 10 s (20 atoms, 112 k-points, spin-polarised, light settings) to 32 s (40 atoms, 56 k-points, spin-polarised, light settings) on 16 vCPUs, summing to 3.1 min.", "r²SCAN relaxation (20 atoms, 128 k-points, 6 steps): 15 s on 16 vCPUs (AMD EPYC).", "r²SCAN single point with band energies (20 atoms, 144 k-points, bands at 157 k-points): 38 s on 16 vCPUs (Intel Xeon).", "Together these used 72 vCPU-minutes."]}}